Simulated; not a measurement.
{"series": "Permittivity and gap: perovskite BaTiO₃, as a (001) film clamped to the lattice of an electrode", "what_changes": "the electrode", "about": "These values are gathered from the members' own records, and the series may have further members that aren't given here. A pair of members is compared in the methods that have both. The methods disagree on it if two put it in opposite orders, each by more than any stated margin, and it's otherwise too close to tell if one is within that margin. Signs are counted likewise. A percentage is null where the mean size is within the margin. Agreement between methods doesn't show that they're right.", "quantities": [{"quantity": "1000 over the static permittivity normal to the film", "methods_and_checks": ["DFT in VASP at 0 K, in small ordered cells, from structures that the learned potential PET-MAD proposed. Each functional has its own relaxations. A ferroelectric cell's permittivity is that of one frozen domain. So a dopant or strain that makes it more polar can lower it here, and yet raise it at room temperature, by bringing the Curie point nearer. No such permittivity has a check against measurements. Of the checks against measurements that bear on such cells, r²SCAN+rVV10 passed 2 and missed 3, as the members' records say."], "members": [{"member": "LaNiO₃", "note": "By formal charges, its ions' shifts give a polarisation in µC/cm² of 47.4 in r²SCAN+rVV10, 50.3 in PBEsol and 46.4 in the LDA. Its own record lists a doubt.", "r²SCAN+rVV10": 61.9, "PBEsol": 58.0, "LDA": 58.0}, {"member": "SrMoO₃", "note": "By formal charges, its ions' shifts give a polarisation in µC/cm² of 23.3 in r²SCAN+rVV10, 22.6 in PBEsol and 17.2 in the LDA. Its own record lists a doubt.", "r²SCAN+rVV10": 35.7, "PBEsol": 31.0, "LDA": 23.0}, {"member": "SrRuO₃", "note": "By formal charges, its ions' shifts give a polarisation in µC/cm² of 27.6 in r²SCAN+rVV10, 27.1 in PBEsol and 23.4 in the LDA. Its own record lists a doubt.", "r²SCAN+rVV10": 49.7, "PBEsol": 44.1, "LDA": 38.3}, {"member": "SrVO₃", "note": "By formal charges, its ions' shifts give a polarisation in µC/cm² of 44 in r²SCAN+rVV10, 45.3 in PBEsol and 40.9 in the LDA. Its own record lists a doubt.", "r²SCAN+rVV10": 60.6, "PBEsol": 55.8, "LDA": 55.0}], "agreement": {"margin": 0.6, "all methods": {"on_each_member's_sign": {"agree": 4, "disagree": 0}, "on_each_pair's_order": {"agree": 6, "disagree": 0}}, "PBEsol against r²SCAN+rVV10": {"on_each_member's_sign": {"agree": 4, "disagree": 0}, "on_each_pair's_order": {"agree": 6, "disagree": 0}, "mean_difference": -4.75, "mean_absolute_difference_as_percent_of_the_mean_size": 9.1, "mean_absolute_difference_in_changes_between_members_as_percent_of_their_mean_size": 5.8}, "LDA against r²SCAN+rVV10": {"on_each_member's_sign": {"agree": 4, "disagree": 0}, "on_each_pair's_order": {"agree": 6, "disagree": 0}, "mean_difference": -8.4, "mean_absolute_difference_as_percent_of_the_mean_size": 16.2, "mean_absolute_difference_in_changes_between_members_as_percent_of_their_mean_size": 36.0}}}, {"quantity": "1000 over the mean static permittivity", "methods_and_checks": ["DFT in VASP at 0 K, in small ordered cells, from structures that the learned potential PET-MAD proposed. Each functional has its own relaxations. A ferroelectric cell's permittivity is that of one frozen domain. So a dopant or strain that makes it more polar can lower it here, and yet raise it at room temperature, by bringing the Curie point nearer. No such permittivity has a check against measurements. Of the checks against measurements that bear on such cells, r²SCAN+rVV10 passed 2 and missed 3, as the members' records say."], "members": [{"member": "LaNiO₃", "note": "By formal charges, its ions' shifts give a polarisation in µC/cm² of 47.4 in r²SCAN+rVV10, 50.3 in PBEsol and 46.4 in the LDA. Its own record lists a doubt.", "r²SCAN+rVV10": 29.7, "PBEsol": 28.7, "LDA": 31.3}, {"member": "SrMoO₃", "note": "By formal charges, its ions' shifts give a polarisation in µC/cm² of 23.3 in r²SCAN+rVV10, 22.6 in PBEsol and 17.2 in the LDA. Its own record lists a doubt.", "r²SCAN+rVV10": 10.2, "PBEsol": 9.6, "LDA": 3.1}, {"member": "SrRuO₃", "note": "By formal charges, its ions' shifts give a polarisation in µC/cm² of 27.6 in r²SCAN+rVV10, 27.1 in PBEsol and 23.4 in the LDA. Its own record lists a doubt.", "r²SCAN+rVV10": 9.0, "PBEsol": 8.4, "LDA": 12.4}, {"member": "SrVO₃", "note": "By formal charges, its ions' shifts give a polarisation in µC/cm² of 44 in r²SCAN+rVV10, 45.3 in PBEsol and 40.9 in the LDA. Its own record lists a doubt.", "r²SCAN+rVV10": 27.6, "PBEsol": 26.0, "LDA": 28.3}], "agreement": {"margin": 0.4, "all methods": {"on_each_member's_sign": {"agree": 4, "disagree": 0}, "on_each_pair's_order": {"agree": 5, "disagree": 1}}, "PBEsol against r²SCAN+rVV10": {"on_each_member's_sign": {"agree": 4, "disagree": 0}, "on_each_pair's_order": {"agree": 6, "disagree": 0}, "mean_difference": -0.95, "mean_absolute_difference_as_percent_of_the_mean_size": 5.0, "mean_absolute_difference_in_changes_between_members_as_percent_of_their_mean_size": 4.3}, "LDA against r²SCAN+rVV10": {"on_each_member's_sign": {"agree": 4, "disagree": 0}, "on_each_pair's_order": {"agree": 5, "disagree": 1}, "mean_difference": -0.35, "mean_absolute_difference_as_percent_of_the_mean_size": 16.7, "mean_absolute_difference_in_changes_between_members_as_percent_of_their_mean_size": 40.8}}}, {"quantity": "the permittivity between fields of ±1 MV/cm normal to the film", "methods_and_checks": ["DFT in VASP at 0 K, in small ordered cells, from structures that the learned potential PET-MAD proposed. Each functional has its own relaxations. Of the checks against measurements that bear on such cells, r²SCAN+rVV10 passed none and missed 1, as the members' records say."], "members": [{"member": "LaNiO₃", "note": "Its own record lists a doubt.", "r²SCAN+rVV10": 16.2, "PBEsol": 17.3, "LDA": 17.2}, {"member": "SrMoO₃", "note": "Its own record lists a doubt.", "r²SCAN+rVV10": 28.1, "PBEsol": 32.5, "LDA": 45.3}, {"member": "SrRuO₃", "note": "Its own record lists a doubt.", "r²SCAN+rVV10": 20.1, "PBEsol": 22.4, "LDA": 26.1}, {"member": "SrVO₃", "note": "Its own record lists a doubt.", "r²SCAN+rVV10": 16.5, "PBEsol": 18.0, "LDA": 18.2}], "agreement": {"margin": 0.8, "all methods": {"on_each_member's_sign": {"agree": 4, "disagree": 0}, "on_each_pair's_order": {"agree": 5, "disagree": 0, "too_close_to_tell": 1}}, "PBEsol against r²SCAN+rVV10": {"on_each_member's_sign": {"agree": 4, "disagree": 0}, "on_each_pair's_order": {"agree": 5, "disagree": 0, "too_close_to_tell": 1}, "mean_difference": 2.32, "mean_absolute_difference_as_percent_of_the_mean_size": 11.5, "mean_absolute_difference_in_changes_between_members_as_percent_of_their_mean_size": 27.2}, "LDA against r²SCAN+rVV10": {"on_each_member's_sign": {"agree": 4, "disagree": 0}, "on_each_pair's_order": {"agree": 5, "disagree": 0, "too_close_to_tell": 1}, "mean_difference": 6.47, "mean_absolute_difference_as_percent_of_the_mean_size": 32.0, "mean_absolute_difference_in_changes_between_members_as_percent_of_their_mean_size": 134.6}}}, {"quantity": "the gap, in eV", "methods_and_checks": ["DFT in VASP at 0 K, in small ordered cells, from structures that the learned potential PET-MAD proposed. Each functional has its own relaxations, but for the hybrids and any G₀W₀, which are on the r²SCAN+rVV10 structures. Of the checks against measurements that bear on such cells, HSE06 passed 1 and missed none, as the members' records say."], "members": [{"member": "LaNiO₃", "note": "Its own record lists a doubt.", "r²SCAN+rVV10": 2.33, "PBEsol": 1.93, "LDA": 1.91, "HSE06": 3.5, "dielectric-dependent hybrid": 3.57, "G₀W₀": 4.0}, {"member": "SrMoO₃", "note": "Its own record lists a doubt.", "r²SCAN+rVV10": 2.42, "PBEsol": 2.03, "LDA": 1.89, "HSE06": 3.54, "dielectric-dependent hybrid": 3.53, "G₀W₀": 3.97}, {"member": "SrRuO₃", "note": "Its own record lists a doubt.", "r²SCAN+rVV10": 2.27, "PBEsol": 1.87, "LDA": 1.86, "HSE06": 3.39, "dielectric-dependent hybrid": 3.37}, {"member": "SrVO₃", "note": "Its own record lists a doubt.", "r²SCAN+rVV10": 2.33, "PBEsol": 1.92, "LDA": 1.9, "HSE06": 3.48, "dielectric-dependent hybrid": 3.55, "G₀W₀": 3.98}], "agreement": {"margin": 0.02, "all methods": {"on_each_member's_sign": {"agree": 4, "disagree": 0}, "on_each_pair's_order": {"agree": 3, "disagree": 1, "too_close_to_tell": 2}}, "PBEsol against r²SCAN+rVV10": {"on_each_member's_sign": {"agree": 4, "disagree": 0}, "on_each_pair's_order": {"agree": 5, "disagree": 0, "too_close_to_tell": 1}, "mean_difference": -0.4, "mean_absolute_difference_as_percent_of_the_mean_size": 17.1, "mean_absolute_difference_in_changes_between_members_as_percent_of_their_mean_size": 13.3}, "LDA against r²SCAN+rVV10": {"on_each_member's_sign": {"agree": 4, "disagree": 0}, "on_each_pair's_order": {"agree": 3, "disagree": 0, "too_close_to_tell": 3}, "mean_difference": -0.448, "mean_absolute_difference_as_percent_of_the_mean_size": 19.1, "mean_absolute_difference_in_changes_between_members_as_percent_of_their_mean_size": 82.2}, "HSE06 against r²SCAN+rVV10": {"on_each_member's_sign": {"agree": 4, "disagree": 0}, "on_each_pair's_order": {"agree": 5, "disagree": 0, "too_close_to_tell": 1}, "mean_difference": 1.14, "mean_absolute_difference_as_percent_of_the_mean_size": 48.8, "mean_absolute_difference_in_changes_between_members_as_percent_of_their_mean_size": 40.0}, "dielectric-dependent hybrid against r²SCAN+rVV10": {"on_each_member's_sign": {"agree": 4, "disagree": 0}, "on_each_pair's_order": {"agree": 3, "disagree": 1, "too_close_to_tell": 2}, "mean_difference": 1.17, "mean_absolute_difference_as_percent_of_the_mean_size": 49.9, "mean_absolute_difference_in_changes_between_members_as_percent_of_their_mean_size": 117.8}, "G₀W₀ against r²SCAN+rVV10": {"on_each_member's_sign": {"agree": 3, "disagree": 0}, "on_each_pair's_order": {"agree": 0, "disagree": 1, "too_close_to_tell": 2}, "mean_difference": 1.62, "mean_absolute_difference_as_percent_of_the_mean_size": 68.8, "mean_absolute_difference_in_changes_between_members_as_percent_of_their_mean_size": 133.3}}}]}